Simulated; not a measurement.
{"material": "amorphous Hf₀.₈P₀.₂O₂.₁ on monolayer WSe₂", "family": "amorphous insulators on monolayer channels", "design": {"channel": "WSe2", "host": "Hf", "guest": "P", "share": 0.2, "nitrogen": 0}, "what": "one periodic stack of amorphous Hf₀.₈P₀.₂O₂.₁ and monolayer WSe₂, with two interfaces", "formula": "Hf32W12H8O88P8Se24", "method": "A stack is periodic, with one perfect trigonal prismatic sheet of 12 formula units between the two faces of a film of the insulator. The film was melted and quenched alone by the learned potential PET-MAD, with every mass set to 25 u, and four hydrogens on each face, which extra anions balance (two H₂O in an oxide). Restraints kept it within 21 Å, the anions apart, and each hydrogen on an anion near its face. That potential, with D3's dispersion, laid the sheet on the film and set the stack's height. Then r²SCAN+rVV10 relaxed its atoms for up to about eight steps at Γ, and r²SCAN at one other k-point lined up the sheet and the film's middle by the potentials at their atoms. The insulator's edges are medians over 6 cells of the glass alone, which PET-MAD quenched and r²SCAN relaxed. They are from PBE0 with 1/ε∞ of exact exchange, in one snapshot of PET-MAD's zero-point and 300 K vibrations. The sheet is cut from the 2H crystal, as r²SCAN+rVV10 relaxes that. Its edges are the free sheet's in HSE06, each moved as spin–orbit coupling moves r²SCAN's. The code is our DFT code, but for the crystal, the spin–orbit shifts and the glass's ε∞, which are VASP's.", "check_against_measurements": {"summary": "This method failed its check, against 20 barriers for holes by photoemission on MoS₂ and WS₂ of one or more layers. A change of insulator was 1.31 eV off (root mean square), where 0.5 was allowed and predicting no change gives 1.28. The values were 1.0 eV off, and the worst, one each of TiO₂ and ZnO, 2.5 eV. Three changes of channel on silica were 0.95 eV off, against 0.57. Six conduction edges by internal photoemission were from 0.4 eV too low to 1.4 eV too high. These figures are from before hydrogen was tethered to the anions in the melt. The channel's gap, which the barrier for electrons subtracts, is unchecked, as are the density, the permittivity and the bonds.", "properties": {}}, "caveats": ["The barriers rest on the dipoles of the film's faces, which the potential and the assumed amount of hydrogen set, and the standard errors leave that out. The potential feels no long-range field, and nothing keeps a film unpolarised. So a stack's barriers are for the film's middle, between faces whose own can differ by 2 eV. An insulator that is grown on a sheet may meet it quite differently, and its screening of the sheet's gap isn't included.", "A stack has a gap if r²SCAN gives it over 0.3 eV at its one k-point. The others are averaged in, and the mean is unsound if they are the majority.", "By our own rule, a cell is partly crystallised if its cations' strongest Bragg peak is over half a perfect crystal's. Glassy ones have 0.15 to 0.4 of it, and some lie between.", "The hybrid's gaps of these glasses can miss those of real films by about 2 eV either way. Silica's is 9.9 eV against a measured 8.9 (Afanas'ev and Stesmans, 2000).", "The quick quench leaves defects in some films, such as molecules of water, or silicon with under four anions."], "this_stack": {"electron_barrier_ev": 1.92, "hole_barrier_ev": 3.274, "r2scan_gap_at_one_k_point_ev": 2.299}, "mean_of_all_stacks": {"electron_barrier_ev": 1.611, "hole_barrier_ev": 3.583, "percent_with_a_gap": 100.0}, "partly_crystallised": false, "strongest_bragg_peak_of_the_cations": 0.21, "closest_pair_across_without_hydrogen": {"atoms": "Se–O", "angstrom": 3.09}, "hydrogens_on_no_anion": 0, "oxygens_with_two_or_more_hydrogens": 2, "quench_ps": 13.8, "structure_from_learned_potential": {"lattice_angstrom": [[11.424, 0.0, 0.0], [-5.712, 9.894, 0.0], [0.0, 0.0, 24.696]], "sites_fractional": [["W", 0.1422, 0.668, 0.061], ["Se", 0.8062, 0.3336, 0.9966], ["Se", 0.8084, 0.3342, 0.1289], ["W", 0.3089, 0.001, 0.06], ["Se", 0.9751, 0.6659, 0.9933], ["Se", 0.9766, 0.6701, 0.1283], ["W", 0.1418, 0.1691, 0.0595], ["Se", 0.8081, 0.8346, 0.9927], ["Se", 0.8095, 0.8341, 0.1274], ["W", 0.3097, 0.5013, 0.0607], ["Se", 0.974, 0.1687, 0.9931], ["Se", 0.9766, 0.167, 0.1282], ["W", 0.4759, 0.8342, 0.0607], ["Se", 0.1413, 0.5005, 0.9944], ["Se", 0.1431, 0.5016, 0.1284], ["W", 0.4752, 0.3345, 0.0605], ["Se", 0.1423, 0.0013, 0.9923], ["Se", 0.1405, 0.0019, 0.1253], ["W", 0.6419, 0.6679, 0.0604], ["Se", 0.3098, 0.3355, 0.9926], ["Se", 0.3078, 0.3336, 0.1276], ["W", 0.8086, 0.001, 0.0607], ["Se", 0.4756, 0.6679, 0.9929], ["Se", 0.4758, 0.6677, 0.1281], ["W", 0.64, 0.1654, 0.0618], ["Se", 0.309, 0.8337, 0.9932], ["Se", 0.309, 0.835, 0.1277], ["W", 0.8088, 0.5026, 0.0619], ["Se", 0.4765, 0.1677, 0.9932], ["Se", 0.4731, 0.1671, 0.1282], ["W", 0.9745, 0.8336, 0.0595], ["Se", 0.6432, 0.5012, 0.9934], ["Se", 0.6406, 0.5012, 0.1281], ["W", 0.9755, 0.3337, 0.0619], ["Se", 0.642, 0.0012, 0.9933], ["Se", 0.6422, 0.9996, 0.1287], ["O", 0.5558, 0.0975, 0.4705], ["Hf", 0.2578, 0.0858, 0.7736], ["O", 0.2701, 0.9636, 0.6093], ["O", 0.4293, 0.7847, 0.717], ["O", 0.4928, 0.3758, 0.3444], ["O", 0.7708, 0.5853, 0.3794], ["Hf", 0.0569, 0.4993, 0.834], ["O", 0.46, 0.6631, 0.5195], ["Hf", 0.9796, 0.1897, 0.3712], ["Hf", 0.2945, 0.2374, 0.5382], ["O", 0.248, 0.1778, 0.4627], ["O", 0.0069, 0.6337, 0.8522], ["Hf", 0.2815, 0.3772, 0.6462], ["O", 0.5975, 0.1294, 0.5725], ["Hf", 0.6264, 0.2841, 0.5036], ["O", 0.6778, 0.9858, 0.5202], ["Hf", 0.2037, 0.6053, 0.6903], ["P", 0.5484, 0.9285, 0.7024], ["O", 0.6958, 0.6767, 0.6052], ["Hf", 0.8635, 0.6439, 0.4503], ["O", 0.5766, 0.9371, 0.4093], ["O", 0.8103, 0.2252, 0.6999], ["O", 0.4147, 0.5592, 0.4004], ["P", 0.0018, 0.1426, 0.8074], ["P", 0.5275, 0.0424, 0.4129], ["O", 0.5897, 0.1566, 0.3715], ["Hf", 0.835, 0.4051, 0.698], ["O", 0.2043, 0.7844, 0.6804], ["O", 0.8074, 0.1139, 0.6003], ["O", 0.7933, 0.9028, 0.258], ["O", 0.6794, 0.9356, 0.6885], ["O", 0.9976, 0.102, 0.4392], ["O", 0.1841, 0.7154, 0.5839], ["O", 0.7998, 0.2432, 0.5213], ["O", 0.9362, 0.0938, 0.7518], ["Hf", 0.4612, 0.5364, 0.3271], ["O", 0.1232, 0.0579, 0.5488], ["O", 0.746, 0.432, 0.5554], ["O", 0.0346, 0.8111, 0.6241], ["Hf", 0.6771, 0.7458, 0.5293], ["O", 0.2355, 0.45, 0.7153], ["O", 0.6447, 0.6738, 0.3123], ["O", 0.895, 0.8255, 0.4187], ["Hf", 0.2925, 0.4458, 0.7892], ["O", 0.9042, 0.9401, 0.6511], ["O", 0.684, 0.1701, 0.8546], ["P", 0.6453, 0.6927, 0.786], ["O", 0.3031, 0.8349, 0.2939], ["O", 0.1866, 0.2269, 0.3508], ["O", 0.2185, 0.9727, 0.2337], ["O", 0.4097, 0.1442, 0.7097], ["Hf", 0.1068, 0.0337, 0.6345], ["O", 0.3278, 0.3042, 0.762], ["O", 0.2468, 0.5139, 0.8639], ["O", 0.4894, 0.8771, 0.855], ["O", 0.1598, 0.5823, 0.2962], ["O", 0.6846, 0.6923, 0.7265], ["Hf", 0.1775, 0.9162, 0.3194], ["Hf", 0.6745, 0.005, 0.8288], ["P", 0.1717, 0.8117, 0.6231], ["O", 0.6216, 0.3128, 0.6606], ["O", 0.0123, 0.5753, 0.4361], ["O", 0.0338, 0.247, 0.2909], ["P", 0.2971, 0.7059, 0.314], ["P", 0.719, 0.1118, 0.555], ["Hf", 0.1888, 0.7898, 0.4323], ["O", 0.1675, 0.9712, 0.4034], ["O", 0.4141, 0.6874, 0.2972], ["O", 0.0831, 0.7322, 0.3606], ["O", 0.8278, 0.9878, 0.3618], ["Hf", 0.6497, 0.4755, 0.6075], ["Hf", 0.3661, 0.8292, 0.7941], ["O", 0.2939, 0.7052, 0.3785], ["O", 0.2914, 0.5681, 0.6269], ["O", 0.5158, 0.2979, 0.439], ["O", 0.4639, 0.2285, 0.808], ["O", 0.774, 0.4048, 0.4477], ["O", 0.71, 0.4399, 0.7561], ["O", 0.1794, 0.168, 0.2462], ["O", 0.2746, 0.9296, 0.7996], ["O", 0.0959, 0.4466, 0.5143], ["O", 0.7238, 0.6482, 0.8237], ["O", 0.373, 0.9585, 0.4091], ["O", 0.7149, 0.6116, 0.5002], ["Hf", 0.6641, 0.3779, 0.3742], ["O", 0.021, 0.4946, 0.6677], ["Hf", 0.8669, 0.6045, 0.7961], ["O", 0.8835, 0.0875, 0.8477], ["O", 0.0455, 0.3892, 0.3916], ["O", 0.5607, 0.9958, 0.7605], ["O", 0.6742, 0.8321, 0.8023], ["Hf", 0.7828, 0.9827, 0.4466], ["Hf", 0.057, 0.9782, 0.4706], ["O", 0.1047, 0.0957, 0.8185], ["Hf", 0.4483, 0.7225, 0.4381], ["Hf", 0.8425, 0.7461, 0.6735], ["O", 0.2869, 0.3966, 0.5626], ["O", 0.8564, 0.9087, 0.5103], ["Hf", 0.5172, 0.3385, 0.7318], ["Hf", 0.8241, 0.8104, 0.3407], ["O", 0.4769, 0.4346, 0.6669], ["Hf", 0.9422, 0.3738, 0.4637], ["O", 0.9392, 0.7346, 0.7398], ["O", 0.9372, 0.4691, 0.7712], ["O", 0.9369, 0.3617, 0.8864], ["O", 0.0832, 0.2068, 0.6498], ["Hf", 0.013, 0.5278, 0.3521], ["P", 0.1776, 0.2626, 0.2872], ["Hf", 0.3405, 0.1982, 0.3887], ["O", 0.492, 0.5867, 0.7915], ["O", 0.1457, 0.0166, 0.7102], ["O", 0.2917, 0.7254, 0.4817], ["Hf", 0.88, 0.1068, 0.6747], ["O", 0.2993, 0.2028, 0.6239], ["O", 0.645, 0.7821, 0.4476], ["O", 0.2926, 0.4082, 0.2802], ["O", 0.0841, 0.3021, 0.808], ["O", 0.8283, 0.4074, 0.3309], ["O", 0.0544, 0.7946, 0.4847], ["O", 0.8369, 0.1833, 0.425], ["O", 0.9922, 0.8744, 0.3015], ["O", 0.2277, 0.6258, 0.7797], ["Hf", 0.4577, 0.1351, 0.6316], ["O", 0.8086, 0.5573, 0.6561], ["Hf", 0.2608, 0.5917, 0.5465], ["O", 0.4848, 0.2779, 0.559], ["O", 0.3333, 0.0996, 0.3251], ["O", 0.5017, 0.9927, 0.6608], ["H", 0.3138, 0.0051, 0.2294], ["H", 0.7108, 0.9061, 0.2607], ["H", 0.8661, 0.9944, 0.2528], ["H", 0.2088, 0.0569, 0.2353], ["H", 0.5253, 0.2008, 0.8224], ["H", 0.2356, 0.4644, 0.8971], ["H", 0.7718, 0.2463, 0.8653], ["H", 0.9058, 0.384, 0.919]]}, "structure_after_r2scan": {"lattice_angstrom": [[11.424, 0.0, 0.0], [-5.712, 9.894, 0.0], [0.0, 0.0, 24.696]], "sites_fractional": [["W", 0.1004, 0.6879, 0.0551], ["Se", 0.7661, 0.3549, 0.9891], ["Se", 0.7673, 0.3542, 0.1232], ["W", 0.267, 0.021, 0.0549], ["Se", 0.9336, 0.6877, 0.9875], ["Se", 0.9351, 0.6891, 0.1233], ["W", 0.1005, 0.1873, 0.0554], ["Se", 0.7671, 0.8544, 0.9875], ["Se", 0.7676, 0.854, 0.1227], ["W", 0.2689, 0.5219, 0.0555], ["Se", 0.9345, 0.1871, 0.9882], ["Se", 0.9347, 0.1874, 0.1235], ["W", 0.4351, 0.8539, 0.0545], ["Se", 0.1019, 0.5218, 0.9883], ["Se", 0.1016, 0.5217, 0.123], ["W", 0.4347, 0.3542, 0.0555], ["Se", 0.1004, 0.021, 0.9871], ["Se", 0.1, 0.0208, 0.1226], ["W", 0.6004, 0.6874, 0.0552], ["Se", 0.2678, 0.354, 0.988], ["Se", 0.2676, 0.3542, 0.1232], ["W", 0.7679, 0.0213, 0.0555], ["Se", 0.4348, 0.6874, 0.987], ["Se", 0.4347, 0.6883, 0.1231], ["W", 0.5999, 0.1867, 0.0556], ["Se", 0.2675, 0.8542, 0.987], ["Se", 0.2685, 0.8538, 0.1217], ["W", 0.7679, 0.5226, 0.0559], ["Se", 0.4342, 0.1875, 0.9876], ["Se", 0.4331, 0.1867, 0.1231], ["W", 0.9342, 0.8544, 0.055], ["Se", 0.6012, 0.521, 0.9878], ["Se", 0.6005, 0.5213, 0.1233], ["W", 0.9347, 0.354, 0.0557], ["Se", 0.6022, 0.0219, 0.9874], ["Se", 0.6004, 0.0201, 0.1229], ["O", 0.5851, 0.1033, 0.4726], ["Hf", 0.2674, 0.0761, 0.7748], ["O", 0.2808, 0.9599, 0.6107], ["O", 0.4381, 0.7759, 0.7175], ["O", 0.504, 0.3671, 0.348], ["O", 0.7874, 0.5851, 0.3806], ["Hf", 0.0669, 0.4971, 0.8382], ["O", 0.4734, 0.6619, 0.5215], ["Hf", 0.9943, 0.186, 0.3731], ["Hf", 0.3072, 0.2323, 0.5396], ["O", 0.2639, 0.1642, 0.4647], ["O", 0.0171, 0.6307, 0.8559], ["Hf", 0.2912, 0.3716, 0.6477], ["O", 0.6154, 0.1303, 0.5754], ["Hf", 0.642, 0.2859, 0.5065], ["O", 0.6972, 0.9887, 0.5229], ["Hf", 0.2132, 0.5987, 0.6933], ["P", 0.5566, 0.9199, 0.7028], ["O", 0.7091, 0.6706, 0.6065], ["Hf", 0.8794, 0.6429, 0.4515], ["O", 0.5828, 0.9342, 0.4103], ["O", 0.8223, 0.22, 0.7026], ["O", 0.4251, 0.5554, 0.4028], ["P", 0.0084, 0.1291, 0.8103], ["P", 0.5445, 0.0461, 0.4159], ["O", 0.6025, 0.1577, 0.3731], ["Hf", 0.8458, 0.3996, 0.7021], ["O", 0.2159, 0.7782, 0.6807], ["O", 0.8267, 0.1171, 0.6026], ["O", 0.789, 0.8876, 0.262], ["O", 0.6874, 0.9278, 0.6876], ["O", 0.0136, 0.1006, 0.4416], ["O", 0.1954, 0.7136, 0.5834], ["O", 0.8192, 0.248, 0.5245], ["O", 0.9333, 0.08, 0.7561], ["Hf", 0.4697, 0.5258, 0.33], ["O", 0.1336, 0.0553, 0.5506], ["O", 0.7581, 0.4352, 0.5579], ["O", 0.0451, 0.8051, 0.6253], ["Hf", 0.6905, 0.7412, 0.5304], ["O", 0.2458, 0.4435, 0.7172], ["O", 0.653, 0.6603, 0.3155], ["O", 0.9074, 0.8237, 0.4204], ["Hf", 0.2982, 0.4345, 0.7913], ["O", 0.9149, 0.9343, 0.6535], ["O", 0.6964, 0.1715, 0.8444], ["P", 0.652, 0.6839, 0.7861], ["O", 0.3157, 0.8306, 0.2926], ["O", 0.2, 0.2163, 0.3532], ["O", 0.2184, 0.9595, 0.2293], ["O", 0.4193, 0.1392, 0.7113], ["Hf", 0.1176, 0.0286, 0.6357], ["O", 0.3339, 0.2934, 0.7642], ["O", 0.2532, 0.5026, 0.8659], ["O", 0.5062, 0.8794, 0.857], ["O", 0.177, 0.5784, 0.2991], ["O", 0.694, 0.6834, 0.727], ["Hf", 0.1834, 0.9081, 0.3158], ["Hf", 0.6898, 0.002, 0.8287], ["P", 0.1831, 0.8071, 0.624], ["O", 0.6321, 0.3073, 0.6643], ["O", 0.0286, 0.5744, 0.4359], ["O", 0.0499, 0.2451, 0.294], ["P", 0.3136, 0.7052, 0.315], ["P", 0.7379, 0.1152, 0.5573], ["Hf", 0.2042, 0.7909, 0.4316], ["O", 0.1751, 0.9638, 0.4011], ["O", 0.43, 0.6842, 0.2997], ["O", 0.0988, 0.7293, 0.3599], ["O", 0.841, 0.9854, 0.3646], ["Hf", 0.6596, 0.4706, 0.6116], ["Hf", 0.3812, 0.8228, 0.7964], ["O", 0.315, 0.7153, 0.3795], ["O", 0.2974, 0.5616, 0.6285], ["O", 0.5314, 0.2946, 0.4424], ["O", 0.4735, 0.2204, 0.8094], ["O", 0.7903, 0.4061, 0.4503], ["O", 0.7208, 0.4352, 0.7598], ["O", 0.1857, 0.1555, 0.2491], ["O", 0.288, 0.9212, 0.8], ["O", 0.1124, 0.4472, 0.5148], ["O", 0.7338, 0.6465, 0.825], ["O", 0.3883, 0.9777, 0.4156], ["O", 0.7271, 0.6095, 0.4991], ["Hf", 0.6788, 0.378, 0.3768], ["O", 0.0301, 0.4899, 0.6707], ["Hf", 0.8768, 0.6009, 0.7998], ["O", 0.8936, 0.0752, 0.8526], ["O", 0.0587, 0.386, 0.3931], ["O", 0.5706, 0.9872, 0.7606], ["O", 0.6744, 0.8221, 0.8007], ["Hf", 0.7989, 0.9823, 0.4491], ["Hf", 0.0704, 0.9747, 0.4717], ["O", 0.1093, 0.079, 0.8188], ["Hf", 0.4612, 0.7203, 0.4397], ["Hf", 0.856, 0.7402, 0.6757], ["O", 0.2994, 0.3914, 0.564], ["O", 0.8701, 0.9043, 0.5122], ["Hf", 0.527, 0.3329, 0.7352], ["Hf", 0.8313, 0.8035, 0.3428], ["O", 0.4854, 0.4281, 0.6697], ["Hf", 0.9574, 0.3734, 0.4648], ["O", 0.9498, 0.7282, 0.7425], ["O", 0.95, 0.4672, 0.7744], ["O", 0.9331, 0.3524, 0.8848], ["O", 0.0937, 0.201, 0.6537], ["Hf", 0.0265, 0.5235, 0.3529], ["P", 0.1903, 0.2532, 0.2897], ["Hf", 0.3548, 0.1774, 0.39], ["O", 0.5005, 0.5731, 0.7915], ["O", 0.1571, 0.0075, 0.711], ["O", 0.3055, 0.7257, 0.4823], ["Hf", 0.8902, 0.1, 0.6771], ["O", 0.3098, 0.1982, 0.6253], ["O", 0.658, 0.783, 0.4496], ["O", 0.3068, 0.3979, 0.2818], ["O", 0.0926, 0.2877, 0.8103], ["O", 0.841, 0.404, 0.333], ["O", 0.0702, 0.7927, 0.485], ["O", 0.8521, 0.1812, 0.4277], ["O", 0.9954, 0.8638, 0.3023], ["O", 0.2384, 0.6194, 0.7823], ["Hf", 0.469, 0.1307, 0.6338], ["O", 0.8189, 0.5509, 0.6599], ["Hf", 0.2748, 0.5922, 0.5478], ["O", 0.4966, 0.272, 0.5619], ["O", 0.3423, 0.0891, 0.3223], ["O", 0.5085, 0.9845, 0.6618], ["H", 0.3128, 0.9884, 0.2237], ["H", 0.6993, 0.8763, 0.2611], ["H", 0.8528, 0.9817, 0.2548], ["H", 0.2127, 0.0456, 0.2315], ["H", 0.5378, 0.1951, 0.8232], ["H", 0.2437, 0.4526, 0.8988], ["H", 0.7824, 0.2492, 0.8566], ["H", 0.8894, 0.365, 0.9162]]}, "definitions": "The barrier for holes is the channel's valence edge less the insulator's, and that for electrons is the insulator's conduction edge less the channel's. By our own rule, the glass's valence edge passes over one filled level for every 20 anions, which in oxides usually puts it 0.2 to 0.7 eV under the highest, and with nitrogen can put it further. Its conduction edge passes over up to as many empty levels that are spread over fewer than ten atoms.", "run_times": ["r²SCAN and HSE06 on the channel in our DFT code, 2 runs (3 to 12 atoms): 24 to 45 s each on 16 vCPUs (AMD EPYC, Intel Xeon).", "melt, quench and vibrations of the glass with PET-MAD, 6 runs (93 atoms): 1,009 to 1,897 s each on 4 vCPUs (AMD EPYC, Intel Xeon).", "r²SCAN relaxation of the glass in our DFT code, 6 runs (93 atoms): 113 to 845 s each on 16 vCPUs (AMD EPYC).", "levels of the glass in our DFT code, once with HSE06 and twice with dielectric-dependent PBE0, 6 runs (93 atoms): 370 to 1,429 s each on 16 vCPUs (AMD EPYC, Intel Xeon).", "melt and quench of the film with PET-MAD, 16 runs (136 atoms): 2,160 to 2,617 s each on 4 vCPUs (AMD EPYC).", "relaxation of the sheet on the film with PET-MAD and D3, 16 runs (172 atoms): 290 to 881 s each on 4 vCPUs (AMD EPYC, Intel Xeon).", "r²SCAN+rVV10 relaxation of the stack in our DFT code, 16 runs (172 atoms): 101 to 336 s each on 16 vCPUs (AMD EPYC, Intel Xeon)."]}